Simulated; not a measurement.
{"formula": "K7(O2)6Cl", "space_group": "R-3", "property": "band gap", "method": {"name": "HSE06, without phonons or spin–orbit coupling", "program": "dft", "known_error": "We have no test on such magnets, and in our tests on 44 magnetic insulators of 3d metals HSE06 missed the measured gap by 0.7 eV on average."}, "notes": ["The least direct gap is taken within one spin.", "HSE06's band edges were sought on its k-mesh, at points where the ground state's bands lie at or near their edges, and where its own levels pointed to a narrower gap. So a place that symmetry doesn't fix is usually taken from those bands, and is only rough.", "Coordinates of k are in the reciprocal axes of the conventional cell.", "The remaining notes are on the crystal's structure and ground state.", "r²SCAN can choose the wrong magnetic order, or give one to a crystal that really has none."], "caution": "The crystal's structure or ground state is in some doubt; see the notes after the results.", "values": {"band_gap_eV": 2.33, "gap_type": "indirect, but nearly direct", "valence_top_at": "zone-boundary point k = (0.5, 0, 0.5)", "conduction_bottom_at": "near k = (1, 0, 0.13)", "least_direct_gap_eV": 2.36, "least_direct_gap_at": "zone-boundary point k = (0.5, 0.5, 0)", "sizes_of_the_largest_moments_within_atomic_spheres_μB": {"O": 0.32}}, "structure": {"cell": {"a": 13.776, "c": 6.293}, "sites": [["K", "3a", 0, 0, 0], ["K", "18f", 0.0428, 0.2365, 0.6607], ["Cl", "3b", 0, 0, 0.5], ["O", "18f", 0.012, 0.8065, 0.9067], ["O", "18f", 0.0661, 0.4736, 0.8771]], "relaxed_in": "r²SCAN", "starting_structure": "a calculated one from the Alexandria database"}, "ground_state": {"method": "r²SCAN", "program": "dft", "energy_above_hull_meV_per_atom": 42, "band_gap_eV": 0.57, "magnetic_order": "ferromagnetic", "kind_of_order_is_decided_in_this_method": false}, "notes_on_the_results": {"notes": ["Both edges belong to the minority spin.", "The remaining notes are on the crystal's structure and ground state.", "The magnetic order is undecided, since the lowest states are too close to rank with confidence.", "The gap depends on the order: in r²SCAN and on the same k-points, another state, with opposed spins and no net moment, has a gap that is 0.10 eV wider."]}, "run_times": {"this_property": ["HSE06 single point with band energies (20 atoms, 28 k-points, bands at 5 k-points, spin-polarised): 2.8 min on 16 vCPUs (Intel Xeon)."]}}